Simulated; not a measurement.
{"formula": "Al2(SeO3)3", "space_group": "P6_3/m", "property": "surface energy and band edges", "of": {"face": "(1 0 -1 1)", "termination": "half a plane of O, with Se at 0.33 Å beneath it as cut"}, "method": {"name": "r²SCAN on a slab, with HSE06 for the band edges that are marked so", "program": "dft", "known_error": "In our tests on ten faces, ionisation energies were on average 0.4 eV off in HSE06 and 0.8 in r²SCAN, and up to 1.1 and 1.7 too low (MgO), and seven faces' affinities 0.3 and 0.4 eV off on average, and up to 0.9 and 1.2; the surface energy is untested."}, "notes": ["The band edges are the crystal's own, and leave out the face's states in the gap.", "The cut leaves half of one plane on each side, and a face that ends in a whole plane can have very different values.", "The cut breaks 7.9 Al–O (1.97 Å) bonds per nm², for the two new faces together.", "The slab is bare and stoichiometric. A learned potential (PET-OMat) chose its cut and starting positions, from which r²SCAN relaxed it, with its middle held. A reconstruction may have been missed.", "The remaining notes are on the crystal's structure and ground state.", "The gap in r²SCAN is typically 20 to 30% too narrow, by our tests."], "values": {"surface_energy_J_per_m2": 0.34, "ionisation_energy_eV": 7.46, "electron_affinity_eV": 2.12, "ionisation_energy_hse06_eV": 8.12, "electron_affinity_hse06_eV": 1.75, "gap_at_face_eV": 5.07, "filled_surface_states_above_valence_top_eV": 0.27, "tensile_surface_stress_averaged_over_directions_N_per_m": 0.6, "outer_atoms_move_out_from_slab_middle_A": {"O": 0.05}}, "structure": {"cell": {"a": 7.749, "c": 7.12}, "sites": [["Al", "4f", "1/3", "2/3", 0.0562], ["Se", "6h", 0.3119, 0.0389, 0.25], ["O", "6h", 0.1264, 0.5302, 0.25], ["O", "12i", 0.1836, 0.755, 0.5646]], "relaxed_in": "r²SCAN", "starting_structure": "a guess, made by putting other elements into another crystal's structure, and relaxing or resizing it with learned potentials", "slab": {"atoms": 140, "thickness_A": 24.4, "surface_cell": {"a": 7.75, "b": 10.52, "gamma": 68.4}}}, "ground_state": {"method": "r²SCAN", "program": "dft", "energy_above_hull_meV_per_atom": 0, "magnetic_order": "none"}, "run_times": {"this_property": ["The learned potential PET-OMat, first guess at the structure, which DFT may not use (28 atoms): 10 s on 4 vCPUs (AMD EPYC).", "The learned potential PET-OMat, screening and relaxations of candidate slabs, 4 runs: from 3.6 min (at most 128 atoms, 1 face) to 14 min (at most 200 atoms, 5 faces) on 16 vCPUs (AMD EPYC), summing to 36 min.", "r²SCAN relaxation in a fixed cell, 6 runs (cell with vacuum): from 19 s (56 atoms, 9 k-points, 8 steps) to 1.9 min (168 atoms, 4 k-points, 6 steps) on 16 vCPUs, summing to 6.3 min.", "r²SCAN single point, 8 runs (cell with vacuum): from 13 s (56 atoms, 9 k-points) to 2.6 min (168 atoms, 4 k-points) on 16 vCPUs, summing to 5.4 min.", "r²SCAN single point, 4 runs: from 16 s (56 atoms, 4 k-points, cell with vacuum) to 50 s (28 atoms, 40 k-points) on 4 vCPUs, summing to 2.2 min.", "r²SCAN single point with band energies, 3 runs (cell with vacuum): from 27 s (84 atoms, 9 k-points, bands at 16 k-points) to 4.4 min (168 atoms, 4 k-points, bands at 14 k-points) on 16 vCPUs, summing to 6.7 min.", "r²SCAN single point with band energies (28 atoms, 3×3×3 k-mesh, bands at 1 k-point): 19 s on 4 vCPUs (Intel Xeon).", "HSE06 single point with band energies (28 atoms, 3×3×3 k-mesh, bands at 5 k-points): 30 s on 16 vCPUs (AMD EPYC).", "HSE06 single point, 3 runs (cell with vacuum): from 55 s (56 atoms, 4 k-points) to 4.1 min (84 atoms, 4 k-points) on 16 vCPUs, summing to 6.8 min.", "Together these used 17 vCPU-hours.", "These runs were for 3 cuts of its faces together."]}}